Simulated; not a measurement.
{"formula": "Li3VO4", "space_group": "Pnma", "property": "band gap", "method": {"name": "HSE06, without phonons or spin–orbit coupling, but for the values that name the coupling", "program": "dft"}, "notes": ["HSE06's band edges were sought on its k-mesh, at points where the ground state's bands lie at or near their edges, and where its own levels pointed to a narrower gap. So a place that symmetry doesn't fix is usually taken from those bands, and is only rough.", "Coordinates of k are in the reciprocal axes of the conventional cell."], "values": {"band_gap_eV": 5.63, "gap_type": "direct", "valence_top_at": "near k = (0, 0.43, 0.45)", "conduction_bottom_at": "near k = (0, 0.43, 0.45)", "least_direct_gap_eV": 5.63, "band_gap_with_spin_orbit_eV": 5.62}, "measured": ["Measured on Li3VO4 (Pmn21): optical gap 3.87 eV (single crystal, UV-visible transmission edge)."], "structure": {"cell": {"a": 10.795, "b": 6.294, "c": 5.052}, "sites": [["Li", "4c", 0.079, 0.25, 0.1931], ["Li", "8d", 0.1665, 0.5042, 0.812], ["V", "4c", 0.4141, 0.25, 0.8169], ["O", "4c", 0.0635, 0.25, 0.7942], ["O", "4c", 0.4137, 0.25, 0.157], ["O", "8d", 0.1616, 0.5275, 0.2073]], "relaxed_in": "r²SCAN", "starting_structure": "a calculated one from the Materials Project"}, "ground_state": {"method": "r²SCAN", "program": "dft", "energy_above_hull_meV_per_atom": 5, "band_gap_eV": 4.35, "magnetic_order": "none"}, "notes_on_the_results": {"notes": ["The conduction bands are as low at a point near k = (0.11, 0.27, 0.47), to within 0.01 eV.", "The gap with spin–orbit coupling is HSE06's, less the 0.01 eV that the coupling takes from the gap in r²SCAN on this structure.", "The remaining notes are on the crystal's structure and ground state.", "The crystal lies 5 meV per atom above another structure of this formula, a measured one (COD 1528868) in space group Pmn2_1."], "on_the_method": {"known_error": "In our tests on 35 oxides of early transition metals to which it gave over 4 eV, HSE06's gap was always wider than the measured one, mostly an edge of absorption, by 1.0 eV on average."}}, "run_times": {"this_property": ["HSE06 single point with band energies (32 atoms, 18 k-points, bands at 9 k-points): 45 s on 16 vCPUs (AMD EPYC).", "r²SCAN+SOC single point with band energies (32 atoms, 36 k-points, with a search for the band edges over many further k-points): 22 s on 16 vCPUs (AMD EPYC).", "Together these used 18 vCPU-minutes.", "Of these, the runs added for a study of the band edges with spin–orbit coupling (methods run: r²SCAN+SOC) used 5.9 vCPU-minutes.", "A calculation may also rest on runs that weren't added for it."]}}